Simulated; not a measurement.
{"formula": "Li2Sn(OH)6", "space_group": "P2_1/c", "property": "Seebeck coefficient against doping and temperature", "of": {"carriers": "electrons"}, "method": {"name": "Boltzmann equation at a constant relaxation time, on r²SCAN's bands with spin–orbit coupling", "program": "The DFT code and BoltzTraP2 26.3.1", "known_error": "In our only tests with gaps over 1 eV in r²SCAN, on three oxides and TiCoSb, whose gaps reach 2.2 eV, it fell short of all 14 measured coefficients, typically by a third. Our checks add no k-points between the lines that a note describes, so a value can occasionally be off by several times what they show, above all where many bands cross near an edge, as in a supercell."}, "notes": ["Each mass is that of one parabolic band with as many electrons and the same conductivity or Seebeck coefficient.", "The values without an axis are for grains of all orientations side by side. In so low a symmetry the axes are the conductivity's principal ones, which are found anew at each doping and temperature.", "While one sign of carrier conducts, the coefficient depends on how the relaxation time changes with energy, and not on its length. The second set of values has scattering in proportion to the density of states, which in doped crystals missed measurements by more, nearly always falling short, and sometimes had the wrong sign.", "The highest power factor is sought among the dopings of 10¹⁷ to 10²¹ per cm³ that give the coefficient the carriers' own sign, and leave the Fermi level within 0.5 eV of the gap.", "Doping only moves the Fermi level in the static crystal's bands, which is crude at 10²¹ per cm³. Phonon drag and polarons are left out, and whether the crystal can be so doped or so heated isn't calculated.", "The remaining notes are on the crystal's structure and ground state.", "The gap in r²SCAN is typically 20 to 30% too narrow, by our tests."], "caution": "Some of these results are doubtful; see the notes after them.", "structure": {"cell": {"a": 5.147, "b": 5.412, "c": 9.969, "beta": 113.88}, "sites": [["Li", "4e", 0.4434, 0.2438, 0.8447], ["Sn", "2a", 0, 0, 0], ["O", "4e", 0.0884, 0.2409, 0.8649], ["O", "4e", 0.2393, 0.7288, 0.9532], ["O", "4e", 0.387, 0.0911, 0.1645], ["H", "4e", 0.0565, 0.7425, 0.7349], ["H", "4e", 0.1575, 0.5627, 0.9314], ["H", "4e", 0.5003, 0.18, 0.1213]], "relaxed_in": "r²SCAN", "starting_structure": "a measured one from the Crystallography Open Database"}, "values": {"net_doping_per_cm3": [1e+18, 1e+19, 1e+20, 1e+21], "seebeck_coefficient_microvolt_per_K": {"300 K": [-404, -213, -68, null], "600 K": [-494, -298, -124, null], "900 K": [-547, -351, -167, null]}, "seebeck_coefficient_with_scattering_by_density_of_states_microvolt_per_K": {"300 K": [-358, -172, -44, null], "600 K": [-446, -252, -88, null], "900 K": [-498, -302, -123, null]}, "seebeck_coefficient_by_axis_microvolt_per_K": {"best conducting": {"300 K": [-404, -213, -68, null], "600 K": [-494, -298, -124, null], "900 K": [-547, -350, -166, null]}, "second": {"300 K": [-404, -213, -69, null], "600 K": [-494, -298, -125, null], "900 K": [-548, -351, -167, null]}, "third": {"300 K": [-404, -213, -68, null], "600 K": [-494, -298, -124, null], "900 K": [-547, -350, -166, null]}}, "conductivity_over_relaxation_time_1e18_per_ohm_m_s": {"300 K": [0.056, 0.55, 5.3, null], "600 K": [0.054, 0.54, 5.2, null], "900 K": [0.053, 0.53, 5.1, null]}, "conductivity_over_relaxation_time_by_axis_1e18_per_ohm_m_s": {"best conducting": {"300 K": [0.059, 0.58, 5.6, null], "600 K": [0.057, 0.57, 5.5, null], "900 K": [0.055, 0.55, 5.4, null]}, "second": {"300 K": [0.057, 0.56, 5.4, null], "600 K": [0.055, 0.55, 5.3, null], "900 K": [0.054, 0.54, 5.2, null]}, "third": {"300 K": [0.052, 0.52, 5.0, null], "600 K": [0.05, 0.5, 4.9, null], "900 K": [0.049, 0.49, 4.8, null]}}, "fermi_level_above_the_conduction_band_bottom_eV": {"300 K": [-0.06, 0.01, 0.15, null], "600 K": [-0.17, -0.04, 0.13, null], "900 K": [-0.3, -0.12, 0.11, null]}, "conductivity_mass_in_electron_masses": {"300 K": [0.51, 0.51, 0.53, null], "600 K": [0.52, 0.52, 0.54, null], "900 K": [0.53, 0.54, 0.55, null]}, "seebeck_mass_in_electron_masses": {"300 K": [0.5, 0.5, 0.5, null], "600 K": [0.5, 0.5, 0.51, null], "900 K": [0.51, 0.51, 0.51, null]}, "highest_power_factor_over_relaxation_time_1e10_W_per_m_K2_s": {"300 K": 2.9, "600 K": 8.1, "900 K": 15}, "doping_at_that_power_factor_per_cm3": {"300 K": 3e+19, "600 K": 9e+19, "900 K": 2e+20}, "seebeck_coefficient_at_that_power_factor_microvolt_per_K": {"300 K": -132, "600 K": -134, "900 K": -135}, "gap_of_these_bands_eV": 4.71}, "ground_state": {"method": "r²SCAN", "program": "dft", "energy_above_hull_meV_per_atom": 0, "magnetic_order": "none"}, "notes_on_the_results": {"notes": ["The bands have a gap of 4.71 eV, against a gap of 4.71 eV without spin–orbit coupling.", "Within 0.3 eV of their bottom, the conduction bands have minima at Γ (one valley).", "The sums count the calculated bands' states within 1.2 eV of the band edges, with BoltzTraP2's limit on the Fermi function's argument (fd._FD_XMAX) set to 60. For the second set, our script finds the mean squared velocity at each energy in bins of 0.005 meV, on up to eight randomly shifted k-meshes.", "BoltzTraP2 interpolated the bands from 723 k-points that symmetry leaves distinct, and misses further points near the edges by about 1 meV. The crystal's lattice planes lie up to 9.1 Å apart, so each k-point near a band edge was put on a line of 16 across the zone, at right angles to those planes. As a check, the sums were repeated with lines of half as many, and with a Fourier series that is smoother from one line to the next, each time with other random shifts. That changes the given tables of Seebeck coefficients and conductivities by 2% or less, with a coefficient's size taken as at least 86 μV/K and at most 500.", "A null Seebeck coefficient at one doping is where the Fermi level would lie over 0.5 eV beyond the gap, which wasn't calculated."]}, "run_times": {"this_property": ["r²SCAN+SOC single point with band energies, 3 runs (30 atoms, 36 k-points): from 12 s (bands at 12 k-points) to 22 s (bands at 56 k-points) on 16 vCPUs (AMD EPYC), summing to 52 s.", "r²SCAN+SOC single point with band energies, 3 runs (30 atoms, 36 k-points): from 45 s to 1.9 min (both of those: bands at 209 k-points) on 16 vCPUs (Intel Xeon), summing to 4.4 min.", "BoltzTraP2, band interpolation and Boltzmann transport, 3 runs (30 atoms, 16 bands): from 19 s (723 irreducible k-points) to 28 s (366 irreducible k-points) on 4 vCPUs (Intel Xeon), summing to 73 s.", "BoltzTraP2, band interpolation and search for valleys (30 atoms, 16 bands, 101 irreducible k-points): 4 s on 4 vCPUs (AMD EPYC).", "Together these used 90 vCPU-minutes."]}}